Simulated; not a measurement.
{"formula": "Sr6Pd5O15", "space_group": "C2", "property": "band gap under pressure", "method": {"name": "r²SCAN, from cells of slightly less and more volume with the shape and atoms relaxed, at 0 K", "program": "dft", "known_error": "In our tests of r²SCAN on nine mostly stiff crystals without moments, the gap's dE/d ln V was on average 1.0 eV from the measured one and its dE/dP 7 meV per GPa, though a soft crystal's error per GPa can be many times that."}, "notes": ["The remaining notes are on the crystal's structure and ground state.", "In our tests on compounds of Rh, Ir, Pd, Pt or Au with oxygen or a halogen, the gap in r²SCAN was typically 30 to 50% narrower than HSE06's, which may itself be too wide."], "caution": "Some of these results are doubtful; see the notes after them.", "structure": {"cell": {"a": 10.645, "b": 9.627, "c": 7.097, "beta": 98.26}, "sites": [["Sr", "2a", 0, 0, 0], ["Sr", "2b", 0, 0.8209, 0.5], ["Sr", "4c", 0.1719, 0.3314, 0.8392], ["Sr", "4c", 0.1874, 0.4801, 0.3458], ["Pd", "2a", 0, 0.5992, 0], ["Pd", "4c", 0.0963, 0.1616, 0.403], ["Pd", "4c", 0.2065, 0.6687, 0.7898], ["O", "2b", 0, 0.3206, 0.5], ["O", "4c", 0.0328, 0.5903, 0.7254], ["O", "4c", 0.0791, 0.0869, 0.6609], ["O", "4c", 0.1119, 0.2435, 0.1483], ["O", "4c", 0.1395, 0.8477, 0.8505], ["O", "4c", 0.1875, 0.9988, 0.3027], ["O", "4c", 0.1918, 0.5991, 0.0462], ["O", "4c", 0.2275, 0.7345, 0.5205]], "relaxed_in": "r²SCAN", "starting_structure": "a guess, made by putting other elements into another crystal's structure, and relaxing or resizing it with learned potentials"}, "values": {"gap_slope_with_pressure_meV_per_GPa": -0.2, "gap_slope_with_log_volume_eV": 0.02, "least_direct_gap_slope_with_log_volume_eV": 0.03, "hydrostatic_bulk_modulus_GPa": 96.6}, "ground_state": {"method": "r²SCAN", "program": "dft", "energy_above_hull_meV_per_atom": 10, "band_gap_eV": 1.26, "magnetic_order": "none"}, "notes_on_the_results": {"notes": ["With 2% less and more volume (steps of 0.02 in ln V), and the shape and atoms relaxed, the pressure changes by +2.03 and −1.83 GPa, which is a bulk modulus of 96.6 GPa. Each 1% of volume changes a by 0.24%, b by 0.43% and c by 0.30%, and the angles too.", "The r²SCAN gap changes by +1 meV when squeezed and by +2 meV when stretched, so dE/d ln V is 0.02 eV and dE/dP is −0.2 meV per GPa. The two sides differ, so that slope is rough.", "The gap stays direct, so the least direct gap has nearly the same slope.", "A slope of under 1 eV in the volume is within the method's error, so even its sign is unsure."]}, "run_times": {"this_property": ["r²SCAN relaxation in a fixed cell, 7 runs (26 atoms, 120 k-points): from 46 s (4 steps) to 77 s (5 steps) on 16 vCPUs, summing to 7.2 min.", "r²SCAN single point with band energies, 3 runs (26 atoms, 30 k-points): from 17 s (bands at 30 k-points) to 24 s (bands at 49 k-points) on 16 vCPUs (AMD EPYC), summing to 63 s.", "Together these used 2.2 vCPU-hours."]}}